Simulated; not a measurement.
{"formula": "SrSnO3", "space_group": "Pnma", "property": "point defect", "of": {"defect": "La on Sr's site"}, "method": {"name": "HSE06 supercell at one k-point, with the atoms held where r²SCAN left them after a search in PBEsol, and corrected for its size", "program": "VASP 6.6.1, with our DFT code for the band gap and the permittivities, and pydefect 0.10.1 for the correction", "known_error": "Twenty donors' levels were 0.13 eV from measured ones on average, but the eight deeper than 0.1 eV were 0.3 off and the worst 1.2."}, "notes": ["Charges from +1 to −1 were calculated, in a supercell of 80 atoms whose images lie 11.4 Å apart. There, at one mean-value k-point, away from Γ, VASP relaxed eight defect structures with PBEsol, and then, with r²SCAN, the best at each charge that the defect held. A relaxation stops, often at its first step in the second functional, once it is predicted to gain under 4 meV more in the first or 8 meV in the second, and that gain is counted. One that runs out of steps may have up to 50 meV left. The size correction (after Kumagai and Oba) uses a static permittivity of 14.5 to 17.0 by axis.", "Only the nearest neighbours are listed, so longer bonds may be left out.", "The remaining notes are on the crystal's structure and ground state.", "The gap in r²SCAN is typically 20 to 30% too narrow, by our tests."], "caution": "Some of these results are doubtful; see the notes after them.", "structure": {"cell": {"a": 5.73, "b": 8.087, "c": 5.721}, "sites": [["Sr", "4c", 0.0268, 0.25, 0.4944], ["Sn", "4a", 0, 0, 0], ["O", "4c", 0.4865, 0.25, 0.5673], ["O", "8d", 0.2178, 0.5354, 0.7174]], "relaxed_in": "r²SCAN", "starting_structure": "a measured one from the Crystallography Open Database"}, "values": {"host_band_gap_eV": 3.53, "stable_charges": [1, 0], "further_charges_may_be_stable": true, "transition_levels": [{"charges": "+1/0", "above_valence_band_eV": 3.51, "below_conduction_band_eV": 0.02, "kind": "shallow donor"}]}, "ground_state": {"method": "r²SCAN", "program": "our DFT code", "energy_above_hull_meV_per_atom": 0, "magnetic_order": "none"}, "notes_on_the_results": {"notes": ["VASP then ran HSE06 on two of the defect's structures and on the perfect cell, with the atoms held. Those are the states that were stable in r²SCAN or might become so, and the hybrid hasn't tested any other charge. The valence-band top is the perfect cell's highest level, moved by r²SCAN's step from its k-point to the true top, and the gap of 3.5 eV is HSE06's by our DFT code. These values leave out spin–orbit coupling, which hardly changes the ground state's gap.", "As the Fermi level rises through the gap, the defect's charge goes from +1 to 0. (+1/0) is shallow: no deeper state of its electron was found, and a hydrogen-like model with a calculated band mass of 0.36 free-electron masses binds it by roughly 0.02 eV. No negative state was found to be stable in the gap.", "Counting from the valence-band top, the study from r²SCAN's energies, in the same gap, has (+1/0) shallow, about 0.02 eV from the conduction-band bottom by a hydrogen-like model.", "At a charge of +1, it has 8 O at 2.45 to 2.78 Å, where Sr had 8 O at 2.52 to 2.86 Å.", "In HSE06 some of the charge is in a band at a charge of 0, so that state is left out.", "Where La has a partly filled d or f shell, its levels are less sure, since its structures and spins are r²SCAN's, and a hybrid too can misplace such a shell. At a charge of −1 the extra electrons spread widely from each of the search's usual starting structures that settled in PBEsol, whose conduction band lies too low. So four distorted starting structures were relaxed again at a k-point where that band lies 0.76 eV higher. None gave a settled structure with those electrons localised in the gap. A DX centre isn't ruled out.", "These further numbers aren't settled. A state at a charge of 0 isn't counted, since some of the charge is in a band. If it is counted, then by HSE06's own states, at +1 and 0, (+1/0) lies 0.45 eV inside the conduction band. The energy of so spread an electron depends on the cell. At its one k-point, the perfect crystal's lowest empty level lies 0.72 eV above the conduction-band bottom, and the electron gains up to 0.12 eV by exchange with itself.", "A shallow level's depth isn't the hybrid's own, since the model takes its mass and permittivity from the study in r²SCAN. HSE06 often makes so wide a gap too narrow, by a few tenths of an eV or, in the widest, by over 2 eV, so levels may lie further from one edge or both than is given, and one just inside the true gap may be missed."]}, "run_times": {"this_property": ["Our DFT code, r²SCAN single point (20 atoms, 36 k-points): 25 s on 4 vCPUs (Intel Xeon Platinum 8259CL).", "Our DFT code, HSE06 single point (20 atoms, 32 k-points): 49 s on 16 vCPUs (AMD EPYC).", "Our DFT code, r²SCAN single point with band energies (20 atoms, 64 k-points, bands at 4 k-points): 11 s on 16 vCPUs (AMD EPYC).", "Our DFT code, r²SCAN DFPT Γ-point phonons, permittivity and Born charges with their ground state (20 atoms, 72 k-points, further k-points of its own for the field's response): 73 s on 16 vCPUs (Intel Xeon).", "pydefect, finite-size charge corrections, 11 runs: 2 s each on 4 vCPUs, summing to 22 s.", "Its runs, timed or not, include those on the perfect crystal, and the semilocal search for the defect's structures."]}}